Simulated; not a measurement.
{"formula": "BaSrMgAs2", "space_group": "Cmc2_1", "property": "piezoelectric response", "method": {"name": "r²SCAN+rVV10, from the Berry phases and stresses of strained cells, the Born charges and the vibrations at Γ, at 0 K, with the response to a field in r²SCAN", "program": "dft", "known_error": "In our tests of r²SCAN on three crystals like wurtzite, d₃₃ was 2 to 20% from the measured one, and a soft crystal's coefficients, or those whose electrons' and atoms' parts largely cancel, can be much further off."}, "notes": ["The coefficients are the independent ones of one domain, in Voigt's notation, with x along a and y in the plane of a and b. e is for a held strain, and d for a free crystal. Both change sign in the inverted crystal.", "The remaining notes are on the crystal's structure and ground state.", "The gap in r²SCAN+rVV10 is typically 20 to 30% too narrow, by our tests."], "caution": "The crystal's structure or ground state is in some doubt; see the notes after the results.", "structure": {"cell": {"a": 4.466, "b": 16.452, "c": 8.246}, "sites": [["Ba", "4a", 0, 0.0503, 0], ["Sr", "4a", 0, 0.2022, 0.3407], ["Mg", "4a", 0, 0.4037, 0.1393], ["As", "4a", 0, 0.1781, 0.7082], ["As", "4a", 0, 0.4428, 0.8085]], "relaxed_in": "r²SCAN+rVV10", "starting_structure": "a calculated one from the Open Quantum Materials Database"}, "values": {"largest_longitudinal_e_C_per_m2": 0.39, "largest_longitudinal_d_pC_per_N": 10.5, "largest_shear_d_pC_per_N": 21.3, "size_of_hydrostatic_d_pC_per_N": 1.9, "largest_longitudinal_g_mV_m_per_N": 75.5, "largest_thickness_coupling_k2_percent": 1.9, "largest_shear_thickness_coupling_k2_percent": 6.6, "largest_clamped_film_e31f_C_per_m2": 0.55, "largest_harvesting_figure_GPa": 2.3, "e_C_per_m2": {"e15": -0.04, "e24": -0.44, "e31": 0.04, "e32": -0.24, "e33": 0.21}, "d_pC_per_N": {"d15": -1.3, "d24": -21.3, "d31": -0.3, "d32": -9.1, "d33": 7.6}, "elastic_constants_GPa": {"C11": 81.8, "C12": 15.9, "C13": 27.8, "C22": 54.3, "C23": 34.0, "C33": 70.3, "C44": 20.6, "C55": 32.6, "C66": 26.4}}, "ground_state": {"method": "r²SCAN+rVV10", "program": "dft", "energy_above_hull_meV_per_atom": 50, "magnetic_order": "none"}, "notes_on_the_results": {"notes": ["The longitudinal e is largest in size along (x, y, z) = (0.00, 0.85, 0.53), at −0.39 C/m². Of that, +0.05 comes from the electrons with the atoms held, and −0.44 from the atoms' shifts.", "A plate's most nearly longitudinal thickness vibration has a coupling k² of up to 1.9%, with the plate's normal along (x, y, z) = (0.00, 0.89, 0.46). Along it, the static permittivity with the cell held is 14.8, and the stiffness against stretching is 62 GPa. A shear thickness vibration's k² is up to 6.6%, with the normal along b. Its motion is along (x, y, z) = (0.00, 0.00, 1.00), with an e of 0.44 C/m² in size and a stiffness at zero field of 20.6 GPa. The static permittivity along that normal is 14.8.", "In a film that its substrate holds in the plane, the transverse coefficient e₃₁,f, which is the charge on its faces for a stretch in the plane, is up to 0.55 C/m² in size, with the film's normal along (x, y, z) = (0.00, 0.85, 0.53). With that normal, e₃₁,f is +0.55 C/m² for a stretch along (x, y, z) = (0.00, −0.53, 0.85), against +0.14 for one across that. Of the +0.55, −0.02 comes from the electrons with the atoms held, and +0.57 from the atoms' shifts, to which the vibration at 125 cm⁻¹ (58% Sr, 26% As and 12% Ba, by kinetic energy) gives +0.31. The harvesting figure e₃₁,f²/ε is up to 2.3 GPa, with the normal along (x, y, z) = (0.00, 0.85, 0.53), where the film's relative permittivity is 15.1.", "In size, the largest longitudinal d is 10.5 pC/N, along (x, y, z) = (0.00, 0.86, 0.52). The largest voltage coefficient g of a plate with electrodes on its faces, which is d over the free crystal's permittivity, both along its normal, is 75.5 mV m/N, along (x, y, z) = (0.00, 0.85, 0.52). The largest shear coefficient of any cut is 21.3 pC/N in size, with the field along b, and the shear in a plane that contains the field. The hydrostatic coefficient, which is the polarisation that an equal pressure on all sides gives, is 1.9 pC/N in size. For a field along the polar axis, in whichever sense gives the larger result, the least of the three principal strain coefficients is −7.6 pC/N.", "The remaining notes are on the crystal's structure and ground state.", "The crystal lies 50 meV per atom above another structure of this formula, one built by analogy with a form of BaCaMgAs₂, in space group Cmc2_1 too but with its atoms arranged differently."]}, "run_times": {"this_property": ["r²SCAN+rVV10 finite-difference Γ-point phonons with their ground state (10 atoms, 80 k-points): 67 s on 16 vCPUs (AMD EPYC).", "r²SCAN DFPT permittivity and Born charges with their ground state (10 atoms, 80 k-points, further k-points of its own for the field's response): 1.7 min on 16 vCPUs (Intel Xeon).", "r²SCAN+rVV10 single point with Berry-phase polarisation, 7 runs (10 atoms, 256 k-points): 9 to 40 s each on 16 vCPUs, summing to 2.4 min.", "Together these used 83 vCPU-minutes."]}}